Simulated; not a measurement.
{"formula": "Ca6TiO8", "space_group": "Fm-3m", "property": "Seebeck coefficient against doping and temperature", "of": {"carriers": "electrons"}, "method": {"name": "Boltzmann equation at a constant relaxation time, on r²SCAN's bands with spin–orbit coupling", "program": "The DFT code and BoltzTraP2 26.3.1"}, "notes": ["BoltzTraP2 interpolated the bands from 29 k-points that symmetry leaves distinct, and misses further points near the edges by about 2 meV.", "Each mass is that of one parabolic band with as many electrons and the same conductivity or Seebeck coefficient.", "While one sign of carrier conducts, the coefficient depends on how the relaxation time changes with energy, and not on its length. The second set of values has scattering in proportion to the density of states, which in doped crystals missed measurements by more, nearly always falling short, and sometimes had the wrong sign.", "Doping only moves the Fermi level in the static crystal's bands, which is crude at 10²¹ per cm³. Phonon drag and polarons are left out, and whether the crystal can be so doped or so heated isn't calculated.", "The remaining notes are on the crystal's structure and ground state.", "In a wide-gap oxide of Ti, V, Nb, Ta, Mo or W, the gap in r²SCAN is typically 0 to 15% below the measured edge of absorption, by our tests."], "caution": "Some of these results are doubtful; see the notes after them.", "structure": {"cell": {"a": 9.416}, "sites": [["Ca", "24d", 0, 0.25, 0.25], ["Ti", "4a", 0, 0, 0], ["O", "8c", 0.25, 0.25, 0.25], ["O", "24e", 0.2131, 0, 0]], "relaxed_in": "r²SCAN", "starting_structure": "a calculated one from the Alexandria database"}, "values": {"net_doping_per_cm3": [1e+18, 1e+19, 1e+20, 1e+21], "seebeck_coefficient_microvolt_per_K": {"300 K": [-679, -481, -288, -122], "600 K": [-776, -578, -381, -192], "900 K": [-818, -620, -422, -225]}, "seebeck_coefficient_with_scattering_by_density_of_states_microvolt_per_K": {"300 K": [-599, -402, -212, -58], "600 K": [-702, -504, -308, -123], "900 K": [-758, -560, -362, -168]}, "conductivity_over_relaxation_time_1e18_per_ohm_m_s": {"300 K": [0.011, 0.11, 1.1, 9.4], "600 K": [0.0079, 0.079, 0.78, 7.0], "900 K": [0.0056, 0.056, 0.56, 5.1]}, "fermi_level_above_the_conduction_band_bottom_eV": {"300 K": [-0.14, -0.08, -0.01, 0.07], "600 K": [-0.34, -0.23, -0.1, 0.03], "900 K": [-0.58, -0.4, -0.22, -0.03]}, "conductivity_mass_in_electron_masses": {"300 K": [2.5, 2.5, 2.6, 3.0], "600 K": [3.6, 3.6, 3.6, 4.0], "900 K": [5.0, 5.0, 5.1, 5.5]}, "seebeck_mass_in_electron_masses": {"300 K": [4.2, 4.2, 4.3, 4.6], "600 K": [4.5, 4.5, 4.5, 4.5], "900 K": [4.1, 4.1, 4.1, 4.0]}, "highest_power_factor_over_relaxation_time_1e10_W_per_m_K2_s": {"300 K": 14, "600 K": 26, "900 K": 26}, "doping_at_that_power_factor_per_cm3": {"300 K": 7e+20, "600 K": 1e+21, "900 K": 1e+21}, "seebeck_coefficient_at_that_power_factor_microvolt_per_K": {"300 K": -143, "600 K": -192, "900 K": -225}, "gap_of_these_bands_eV": 3.96}, "ground_state": {"method": "r²SCAN", "program": "dft", "energy_above_hull_meV_per_atom": 15, "magnetic_order": "none"}, "notes_on_the_results": {"notes": ["The bands have a gap of 3.96 eV, against a gap of 3.98 eV without spin–orbit coupling.", "Within 0.3 eV of their bottom, the conduction bands have minima at Γ (one valley, shared by 2 bands) and at Γ (one valley, 0.02 eV higher).", "The highest power factor is sought among the dopings of 10¹⁷ to 10²¹ per cm³ that give the coefficient the carriers' own sign, and leave the Fermi level within 0.5 eV of the gap. At 600 and 900 K it is still rising at one of those limits."], "on_the_method": {"known_error": "In our only tests with gaps over 1 eV in r²SCAN, on three oxides and TiCoSb, whose gaps reach 2.2 eV, it fell short of all 14 measured coefficients, typically by a third."}}, "run_times": {"this_property": ["r²SCAN+SOC single point with band energies, 2 runs (15 atoms, 4×4×4 k-mesh): 15 s (bands at 16 k-points) and 21 s (bands at 33 k-points) on 16 vCPUs (AMD EPYC).", "BoltzTraP2, band interpolation and Boltzmann transport (15 atoms, 16 bands, 29 irreducible k-points): 11 s on 4 vCPUs (AMD EPYC).", "BoltzTraP2, band interpolation and search for valleys (15 atoms, 16 bands, 29 irreducible k-points): 3 s on 4 vCPUs (AMD EPYC).", "Together these used 11 vCPU-minutes."]}}